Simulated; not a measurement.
{"formula": "LaPtGa2Al4", "space_group": "P4/mmm", "property": "optical response and colour of a metal", "method": {"name": "r²SCAN", "program": "dft", "known_error": "In our tests on 21 metals, its reflectance near 633 nm missed the measured one by 4 percentage points in the median, but by 19 to 28 in copper, TiN and AuAl₂, and in an earlier test by 38 in VN."}, "notes": ["The spectrum is that of independent particles, without local fields or spin–orbit coupling. The free electrons' damping isn't calculated, but taken as 0.1 eV. The transitions between bands are smeared by 0.1 eV, and their lifetimes, which would smooth peaks and dips, are left out.", "A reflectance is a flat surface's at normal incidence, and the colour is that of its mirror reflection in daylight. They and ε are means over polarisations. The film is free-standing and has that mean ε, and the sunlight is AM1.5G. The sphere is far smaller than the wavelength, and a value for a range is a mean over photon energy. The dip is the lowest clear local minimum from 390 to 750 nm, and its place is only rough.", "r²SCAN misplaces the f levels of La, so the transitions from or to them are unreliable.", "The lowest plasmon is taken as the first energy at which ε₁ rises through zero with an ε₂ under 2, or under 5 if that zero is sharp. The strongest peak of energy loss can lie far higher. Over 8 eV ε₁ often grazes zero, so the plasmon can be many eV wide, and another zero could have counted. Its energy hasn't been tested against measurement."], "structure": {"cell": {"a": 4.288, "c": 8.216}, "sites": [["La", "1a", 0, 0, 0], ["Pt", "1b", 0, 0, 0.5], ["Ga", "2h", 0.5, 0.5, 0.1482], ["Al", "4i", 0, 0.5, 0.3321]], "relaxed_in": "r²SCAN", "starting_structure": "a calculated one from the Open Quantum Materials Database"}, "values": {"unscreened_plasma_energy_of_free_electrons_eV": 4.19, "least_unscreened_plasma_energy_over_polarisations_eV": 3.65, "polarisation_of_plasmon_and_onset": "across c", "lowest_plasmon_eV": 14.83, "interband_onset_eV": null, "reflectance_percent": {"450 nm": 50, "550 nm": 51, "633 nm": 51, "650 nm": 51}, "permittivity_at_633_nm": {"ε1": 2.3, "ε2": 19}, "dip_in_reflectance": {"wavelength_nm": 460, "reflectance_percent": 50}, "interband_ε2": {"0.5 eV": 46, "0.75 eV": 35, "1 eV": 29, "1.25 eV": 30, "1.5 eV": 25, "2 eV": 19, "3 eV": 17, "5 eV": 8.6}, "colour_CIELAB": {"L*": 76, "a*": -1, "b*": 1, "C*": 1}, "sunlight_absorbed_by_an_opaque_piece_percent": 43, "daylight_through_a_10_nm_film_percent": 23, "width_of_hyperbolic_range_eV": 0.0, "absorption_of_a_small_sphere_in_water_um2_per_um3": {"400 to 700 nm": 13, "700 to 1350 nm": 5.3}, "mean_interband_ε2_from_800_to_2500_nm": 32}, "ground_state": {"method": "r²SCAN", "program": "dft", "energy_above_hull_meV_per_atom": 0, "magnetic_order": "none"}, "notes_on_the_results": {"notes": ["The free electrons' plasma energy is 4.19 eV (4.4 across c and 3.6 along c). The plasmon is given for light polarised across c, where the crystal conducts best. That polarisation's ε₁ first rises through zero at 1.00 eV, but with an ε₂ of 34 that is too damped to count as a plasmon. The lowest zero that is sharp, or has little loss, is the plasmon at 14.83 eV.", "For light polarised across c, the ε₂ of the transitions between bands is already over 1 at 0.3 eV, the lowest energy that is looked at, so no onset is given. A clear window, in which it stays under 1 just above the plasmon, is looked for only where the plasmon lies under 5 eV.", "At 633 nm, depending on the polarisation, it reflects 49% across c and 53% along c, a contrast of 4 points.", "The absorption of a small sphere of it in water has no strong, clear peak between 0.5 and 5 eV, but rises to 62 μm² per μm³ by 5 eV. The sphere's plasmon needs ε₁ near −3.5 and a small ε₂.", "From 1.07 eV to 1.84 eV, ε₁ is negative for one polarisation and positive for another, and that is the widest of several such stretches. But to count as hyperbolic it has to be larger in size than ε₂ in both, and no such range is 0.05 eV wide. Within that stretch it comes nearest at 1.36 eV, where ε is −3.8 + 28i across c and 5.9 + 28i along c."]}, "run_times": {"this_property": ["r²SCAN single point with independent-particle optics (8 atoms, 384 k-points, 62 empty bands): 12 min on 4 vCPUs (AMD EPYC)."]}}